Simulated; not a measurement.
{"material": "amorphous Ga₀.₇La₀.₃O₁.₅ on GaN", "family": "amorphous insulators on GaN and silicon carbide", "design": {"channel": "GaN", "host": "Ga", "guest": "La", "share": 0.3, "nitrogen": 0}, "what": "one periodic stack of amorphous Ga₀.₇La₀.₃O₁.₅ and GaN(0001), with two interfaces", "formula": "Ga152La14H18N120O78", "method": "Quenched from the melt with the learned potential PET-MAD, and partly relaxed in r²SCAN with the channel's inner planes held. The barriers use this stack's line-up, HSE06 edges for the channel, and dielectric-dependent PBE0 edges for the vibrating glass. The channel is two mirrored halves, whose backs are capped with hydrogen and face each other across a gap.", "check_against_measurements": {"summary": "Barriers for holes were compared with 18 photoemission values from three groups, mostly of simple oxides on GaN. A change of insulator within one group's values was 0.63 eV off, against 1.03 eV for predicting no change, but among the metal oxides alone it was hardly better than predicting no change. Barriers for electrons failed the same check (1.6 eV off, no better than no change), and oxynitrides, the interface's own dipole and the other properties are unchecked.", "properties": {"barrier for holes": {"bar": "missed, with an error in a change of 0.63 eV, where 0.5 was allowed and predicting no change gives 1.03", "least_change_taken_as_resolved": "0.65 eV"}}, "failed": {"barrier for electrons": "an error in a change of 1.63 eV, against a bar of 0.50 and 1.60 for predicting no change"}}, "known_limit": "Against 12 measured cases on GaN and SiC, ten of this method's conduction edges were within about 0.8 eV, as often high as low. MgO's was about 3 eV too low, and that of an oxide of Al and Ti 1.5 eV too high. So a change in the barrier for electrons between insulators was no better than predicting none.", "caveats": ["By our own rule, a cell is partly crystallised if its cations' strongest Bragg peak is over half a perfect crystal's. Glassy ones have 0.15 to 0.4 of it, and some lie between.", "The hybrid's gaps of these glasses can miss those of real films by about 2 eV either way. Silica's is 9.9 eV against a measured 8.9 (Afanas'ev and Stesmans, 2000), and MgO's barriers on GaN are 2.3 eV for holes and 0.1 for electrons, against a measured 1.2 and 2.8 (Supardan and colleagues, 2019)."], "against_photoemission": "This very pair wasn't compared. In the check's Ga₂O₃ on GaN, the insulator's conduction edge over the channel's valence edge is 0.38 eV below one group's measured value, and the barrier for holes is within 0.1 eV of one group's measured value. This design may miss by another amount.", "quench_ps": 13.8, "partly_crystallised": false, "strongest_bragg_peak_of_the_cations": 0.174, "barriers_ev": {"electrons": 0.582, "holes": 1.329}, "r2scan_gap_at_one_k_point_ev": 2.274, "largest_force_left_ev_angstrom": 0.179, "structure_from_learned_potential": {"lattice_angstrom": [[9.567, 5.524, 0.0], [-9.567, 5.524, 0.0], [0.0, 0.0, 47.083]], "sites_fractional": [["Ga", 0.9975, 0.4996, 0.5955], ["Ga", 0.1657, 0.8317, 0.5934], ["Ga", 0.9977, 0.9983, 0.597], ["Ga", 0.1639, 0.3306, 0.5933], ["Ga", 0.3311, 0.6649, 0.5958], ["Ga", 0.3303, 0.1649, 0.5949], ["Ga", 0.4972, 0.4998, 0.5957], ["Ga", 0.665, 0.8322, 0.5942], ["Ga", 0.501, 0.0008, 0.5987], ["Ga", 0.6697, 0.3339, 0.5969], ["Ga", 0.8311, 0.6641, 0.5968], ["Ga", 0.8308, 0.1639, 0.5946], ["N", 0.1653, 0.664, 0.582], ["N", 0.3358, 0.9991, 0.5823], ["N", 0.1635, 0.1629, 0.5814], ["N", 0.3325, 0.5003, 0.5817], ["N", 0.4965, 0.833, 0.5831], ["N", 0.5005, 0.3336, 0.5836], ["N", 0.664, 0.6647, 0.582], ["N", 0.8333, 0.9971, 0.5816], ["N", 0.6638, 0.1654, 0.5824], ["N", 0.8322, 0.4994, 0.5821], ["N", 0.9973, 0.8315, 0.5825], ["N", 0.9966, 0.3331, 0.582], ["Ga", 0.1665, 0.6659, 0.5405], ["Ga", 0.3348, 0.0001, 0.5409], ["Ga", 0.1659, 0.1653, 0.5404], ["Ga", 0.3338, 0.5006, 0.5404], ["Ga", 0.4993, 0.8339, 0.5412], ["Ga", 0.5006, 0.3336, 0.5413], ["Ga", 0.6666, 0.6663, 0.5407], ["Ga", 0.834, 0.9996, 0.5405], ["Ga", 0.6657, 0.1663, 0.5411], ["Ga", 0.833, 0.4999, 0.5409], ["Ga", 0.9989, 0.8333, 0.541], ["Ga", 0.9992, 0.3335, 0.5405], ["N", 0.0, 0.5, 0.5272], ["N", 0.1667, 0.8333, 0.5272], ["N", 0.0, 0.0, 0.5272], ["N", 0.1667, 0.3333, 0.5272], ["N", 0.3333, 0.6667, 0.5272], ["N", 0.3333, 0.1667, 0.5272], ["N", 0.5, 0.5, 0.5272], ["N", 0.6667, 0.8333, 0.5272], ["N", 0.5, 0.0, 0.5272], ["N", 0.6667, 0.3333, 0.5272], ["N", 0.8333, 0.6667, 0.5272], ["N", 0.8333, 0.1667, 0.5272], ["Ga", 0.0, 0.5, 0.4856], ["Ga", 0.1667, 0.8333, 0.4856], ["Ga", 0.0, 0.0, 0.4856], ["Ga", 0.1667, 0.3333, 0.4856], ["Ga", 0.3333, 0.6667, 0.4856], ["Ga", 0.3333, 0.1667, 0.4856], ["Ga", 0.5, 0.5, 0.4856], ["Ga", 0.6667, 0.8333, 0.4856], ["Ga", 0.5, 0.0, 0.4856], ["Ga", 0.6667, 0.3333, 0.4856], ["Ga", 0.8333, 0.6667, 0.4856], ["Ga", 0.8333, 0.1667, 0.4856], ["N", 0.1667, 0.6667, 0.472], ["N", 0.3333, 1.0, 0.472], ["N", 0.1667, 0.1667, 0.472], ["N", 0.3333, 0.5, 0.472], ["N", 0.5, 0.8333, 0.472], ["N", 0.5, 0.3333, 0.472], ["N", 0.6667, 0.6667, 0.472], ["N", 0.8333, 1.0, 0.472], ["N", 0.6667, 0.1667, 0.472], ["N", 0.8333, 0.5, 0.472], ["N", 0.0, 0.8333, 0.472], ["N", 1.0, 0.3333, 0.472], ["Ga", 0.1667, 0.6667, 0.4304], ["Ga", 0.3333, 1.0, 0.4304], ["Ga", 0.1667, 0.1667, 0.4304], ["Ga", 0.3333, 0.5, 0.4304], ["Ga", 0.5, 0.8333, 0.4304], ["Ga", 0.5, 0.3333, 0.4304], ["Ga", 0.6667, 0.6667, 0.4304], ["Ga", 0.8333, 1.0, 0.4304], ["Ga", 0.6667, 0.1667, 0.4304], ["Ga", 0.8333, 0.5, 0.4304], ["Ga", 0.0, 0.8333, 0.4304], ["Ga", 1.0, 0.3333, 0.4304], ["N", 0.0, 0.5, 0.4168], ["N", 0.1667, 0.8333, 0.4168], ["N", 0.0, 0.0, 0.4168], ["N", 0.1667, 0.3333, 0.4168], ["N", 0.3333, 0.6667, 0.4168], ["N", 0.3333, 0.1667, 0.4168], ["N", 0.5, 0.5, 0.4168], ["N", 0.6667, 0.8333, 0.4168], ["N", 0.5, 0.0, 0.4168], ["N", 0.6667, 0.3333, 0.4168], ["N", 0.8333, 0.6667, 0.4168], ["N", 0.8333, 0.1667, 0.4168], ["Ga", 0.0, 0.5, 0.3753], ["Ga", 0.1667, 0.8333, 0.3753], ["Ga", 0.0, 0.0, 0.3753], ["Ga", 0.1667, 0.3333, 0.3753], ["Ga", 0.3333, 0.6667, 0.3753], ["Ga", 0.3333, 0.1667, 0.3753], ["Ga", 0.5, 0.5, 0.3753], ["Ga", 0.6667, 0.8333, 0.3753], ["Ga", 0.5, 0.0, 0.3753], ["Ga", 0.6667, 0.3333, 0.3753], ["Ga", 0.8333, 0.6667, 0.3753], ["Ga", 0.8333, 0.1667, 0.3753], ["N", 0.1667, 0.6667, 0.3617], ["N", 0.3333, 1.0, 0.3617], ["N", 0.1667, 0.1667, 0.3617], ["N", 0.3333, 0.5, 0.3617], ["N", 0.5, 0.8333, 0.3617], ["N", 0.5, 0.3333, 0.3617], ["N", 0.6667, 0.6667, 0.3617], ["N", 0.8333, 1.0, 0.3617], ["N", 0.6667, 0.1667, 0.3617], ["N", 0.8333, 0.5, 0.3617], ["N", 0.0, 0.8333, 0.3617], ["N", 1.0, 0.3333, 0.3617], ["H", 0.3333, 1.0, 0.34], ["H", 0.1667, 0.1667, 0.34], ["H", 0.3333, 0.5, 0.34], ["H", 0.5, 0.8333, 0.34], ["H", 0.6667, 0.6667, 0.34], ["H", 0.6667, 0.1667, 0.34], ["H", 0.8333, 0.5, 0.34], ["H", 0.0, 0.8333, 0.34], ["H", 1.0, 0.3333, 0.34], ["Ga", 0.9983, 0.5002, 0.9999], ["Ga", 0.168, 0.8301, 0.0008], ["Ga", 0.001, 0.9945, 0.9981], ["Ga", 0.1623, 0.3328, 0.9992], ["Ga", 0.3308, 0.6648, 0.0011], ["Ga", 0.3349, 0.1649, 0.0018], ["Ga", 0.4988, 0.4981, 0.9988], ["Ga", 0.6645, 0.827, 0.0005], ["Ga", 0.5021, 0.9986, 0.0021], ["Ga", 0.6696, 0.3349, 0.0012], ["Ga", 0.8316, 0.664, 0.0021], ["Ga", 0.8341, 0.1648, 0.0009], ["N", 0.1666, 0.6649, 0.0142], ["N", 0.3336, 0.9965, 0.0141], ["N", 0.1651, 0.1647, 0.0125], ["N", 0.3319, 0.4977, 0.0129], ["N", 0.4996, 0.8307, 0.0141], ["N", 0.5007, 0.3346, 0.0138], ["N", 0.6635, 0.6631, 0.014], ["N", 0.8338, 0.9946, 0.0126], ["N", 0.6679, 0.1664, 0.0145], ["N", 0.8332, 0.4993, 0.0147], ["N", 0.0021, 0.8315, 0.0138], ["N", 0.9976, 0.3323, 0.014], ["Ga", 0.1664, 0.6662, 0.0554], ["Ga", 0.3331, 0.9993, 0.0556], ["Ga", 0.1658, 0.1663, 0.0545], ["Ga", 0.3333, 0.4993, 0.0547], ["Ga", 0.5001, 0.8328, 0.0555], ["Ga", 0.5005, 0.3343, 0.0552], ["Ga", 0.6658, 0.6659, 0.0554], ["Ga", 0.8339, 0.9992, 0.0547], ["Ga", 0.6674, 0.1672, 0.0556], ["Ga", 0.8337, 0.4997, 0.0556], ["Ga", 0.0006, 0.8338, 0.0552], ["Ga", 1.0, 0.3335, 0.0551], ["N", 0.0, 0.5, 0.0688], ["N", 0.1667, 0.8333, 0.0688], ["N", 0.0, 0.0, 0.0688], ["N", 0.1667, 0.3333, 0.0688], ["N", 0.3333, 0.6667, 0.0688], ["N", 0.3333, 0.1667, 0.0688], ["N", 0.5, 0.5, 0.0688], ["N", 0.6667, 0.8333, 0.0688], ["N", 0.5, 0.0, 0.0688], ["N", 0.6667, 0.3333, 0.0688], ["N", 0.8333, 0.6667, 0.0688], ["N", 0.8333, 0.1667, 0.0688], ["Ga", 0.0, 0.5, 0.1103], ["Ga", 0.1667, 0.8333, 0.1103], ["Ga", 0.0, 0.0, 0.1103], ["Ga", 0.1667, 0.3333, 0.1103], ["Ga", 0.3333, 0.6667, 0.1103], ["Ga", 0.3333, 0.1667, 0.1103], ["Ga", 0.5, 0.5, 0.1103], ["Ga", 0.6667, 0.8333, 0.1103], ["Ga", 0.5, 0.0, 0.1103], ["Ga", 0.6667, 0.3333, 0.1103], ["Ga", 0.8333, 0.6667, 0.1103], ["Ga", 0.8333, 0.1667, 0.1103], ["N", 0.1667, 0.6667, 0.1239], ["N", 0.3333, 1.0, 0.1239], ["N", 0.1667, 0.1667, 0.1239], ["N", 0.3333, 0.5, 0.1239], ["N", 0.5, 0.8333, 0.1239], ["N", 0.5, 0.3333, 0.1239], ["N", 0.6667, 0.6667, 0.1239], ["N", 0.8333, 1.0, 0.1239], ["N", 0.6667, 0.1667, 0.1239], ["N", 0.8333, 0.5, 0.1239], ["N", 0.0, 0.8333, 0.1239], ["N", 1.0, 0.3333, 0.1239], ["Ga", 0.1667, 0.6667, 0.1655], ["Ga", 0.3333, 1.0, 0.1655], ["Ga", 0.1667, 0.1667, 0.1655], ["Ga", 0.3333, 0.5, 0.1655], ["Ga", 0.5, 0.8333, 0.1655], ["Ga", 0.5, 0.3333, 0.1655], ["Ga", 0.6667, 0.6667, 0.1655], ["Ga", 0.8333, 1.0, 0.1655], ["Ga", 0.6667, 0.1667, 0.1655], ["Ga", 0.8333, 0.5, 0.1655], ["Ga", 0.0, 0.8333, 0.1655], ["Ga", 1.0, 0.3333, 0.1655], ["N", 0.0, 0.5, 0.1791], ["N", 0.1667, 0.8333, 0.1791], ["N", 0.0, 0.0, 0.1791], ["N", 0.1667, 0.3333, 0.1791], ["N", 0.3333, 0.6667, 0.1791], ["N", 0.3333, 0.1667, 0.1791], ["N", 0.5, 0.5, 0.1791], ["N", 0.6667, 0.8333, 0.1791], ["N", 0.5, 0.0, 0.1791], ["N", 0.6667, 0.3333, 0.1791], ["N", 0.8333, 0.6667, 0.1791], ["N", 0.8333, 0.1667, 0.1791], ["Ga", 0.0, 0.5, 0.2206], ["Ga", 0.1667, 0.8333, 0.2206], ["Ga", 0.0, 0.0, 0.2206], ["Ga", 0.1667, 0.3333, 0.2206], ["Ga", 0.3333, 0.6667, 0.2206], ["Ga", 0.3333, 0.1667, 0.2206], ["Ga", 0.5, 0.5, 0.2206], ["Ga", 0.6667, 0.8333, 0.2206], ["Ga", 0.5, 0.0, 0.2206], ["Ga", 0.6667, 0.3333, 0.2206], ["Ga", 0.8333, 0.6667, 0.2206], ["Ga", 0.8333, 0.1667, 0.2206], ["N", 0.1667, 0.6667, 0.2342], ["N", 0.3333, 1.0, 0.2342], ["N", 0.1667, 0.1667, 0.2342], ["N", 0.3333, 0.5, 0.2342], ["N", 0.5, 0.8333, 0.2342], ["N", 0.5, 0.3333, 0.2342], ["N", 0.6667, 0.6667, 0.2342], ["N", 0.8333, 1.0, 0.2342], ["N", 0.6667, 0.1667, 0.2342], ["N", 0.8333, 0.5, 0.2342], ["N", 0.0, 0.8333, 0.2342], ["N", 1.0, 0.3333, 0.2342], ["H", 0.3333, 1.0, 0.2559], ["H", 0.1667, 0.1667, 0.2559], ["H", 0.3333, 0.5, 0.2559], ["H", 0.5, 0.8333, 0.2559], ["H", 0.6667, 0.6667, 0.2559], ["H", 0.6667, 0.1667, 0.2559], ["H", 0.8333, 0.5, 0.2559], ["H", 0.0, 0.8333, 0.2559], ["H", 1.0, 0.3333, 0.2559], ["O", 0.169, 0.8294, 0.6331], ["Ga", 0.6759, 0.9916, 0.6508], ["La", 0.2016, 0.1885, 0.9334], ["O", 0.4754, 0.3618, 0.7007], ["O", 0.7543, 0.3251, 0.8283], ["La", 0.0969, 0.6788, 0.8183], ["Ga", 0.6475, 0.5129, 0.7028], ["O", 0.6672, 0.1283, 0.866], ["O", 0.2074, 0.1897, 0.852], ["O", 0.0207, 0.9743, 0.9589], ["Ga", 0.8004, 0.0705, 0.8772], ["Ga", 0.5138, 0.1701, 0.9489], ["La", 0.8108, 0.8755, 0.7166], ["O", 0.4468, 0.4446, 0.77], ["O", 0.4973, 0.953, 0.7608], ["Ga", 0.4567, 0.0729, 0.738], ["Ga", 0.1623, 0.6749, 0.6511], ["O", 0.5255, 0.0082, 0.6385], ["Ga", 0.29, 0.5691, 0.8842], ["O", 0.6089, 0.9294, 0.8101], ["Ga", 0.4783, 0.6555, 0.9437], ["O", 0.8982, 0.3189, 0.6798], ["O", 0.4498, 0.6459, 0.906], ["O", 0.1522, 0.6909, 0.6885], ["O", 0.5323, 0.189, 0.9108], ["O", 0.3205, 0.1425, 0.6336], ["O", 0.2441, 0.4146, 0.6847], ["O", 0.9092, 0.9333, 0.7694], ["O", 0.7117, 0.5809, 0.7414], ["O", 0.0012, 0.8719, 0.8253], ["Ga", 0.9925, 0.5937, 0.8875], ["O", 0.5224, 0.0139, 0.9622], ["O", 0.016, 0.0018, 0.6367], ["O", 0.6684, 0.0037, 0.9095], ["O", 0.9672, 0.1111, 0.8988], ["O", 0.5958, 0.2286, 0.7652], ["O", 0.8193, 0.4235, 0.8957], ["Ga", 0.5277, 0.0364, 0.895], ["O", 0.1475, 0.6109, 0.9089], ["Ga", 0.9949, 0.8032, 0.9465], ["Ga", 0.9039, 0.6372, 0.746], ["O", 0.3728, 0.1974, 0.8028], ["O", 0.0579, 0.4143, 0.8033], ["O", 0.5217, 0.2987, 0.8574], ["Ga", 0.843, 0.4248, 0.6588], ["O", 0.6648, 0.3333, 0.9619], ["La", 0.1597, 0.9937, 0.7761], ["O", 0.3898, 0.5034, 0.8515], ["O", 0.2835, 0.8878, 0.7994], ["O", 0.385, 0.321, 0.9005], ["Ga", 0.6644, 0.6734, 0.6484], ["Ga", 0.154, 0.8383, 0.7049], ["O", 0.2367, 0.6291, 0.7742], ["Ga", 0.3184, 0.8108, 0.7663], ["La", 0.6952, 0.5147, 0.9273], ["Ga", 0.6048, 0.6202, 0.767], ["O", 0.6111, 0.7743, 0.7516], ["O", 0.3361, 0.6767, 0.9609], ["Ga", 0.6492, 0.9329, 0.7721], ["O", 0.1609, 0.3895, 0.8944], ["Ga", 0.9793, 0.1374, 0.755], ["O", 0.6581, 0.827, 0.634], ["O", 0.8303, 0.6727, 0.9633], ["Ga", 0.3431, 0.1589, 0.8765], ["La", 0.0042, 0.194, 0.667], ["O", 0.1706, 0.3337, 0.6317], ["Ga", 0.0721, 0.4684, 0.7652], ["La", 0.9751, 0.893, 0.8741], ["La", 0.7953, 0.2742, 0.7232], ["La", 0.5708, 0.7499, 0.843], ["Ga", 0.6964, 0.3174, 0.8663], ["O", 0.3553, 0.1604, 0.963], ["O", 0.4876, 0.5223, 0.6359], ["O", 0.6363, 0.8202, 0.9602], ["La", 0.9786, 0.352, 0.9323], ["O", 0.7686, 0.9039, 0.8629], ["O", 0.6842, 0.3327, 0.6362], ["O", 0.792, 0.0875, 0.7544], ["O", 0.3007, 0.6412, 0.6361], ["La", 0.5283, 0.0989, 0.8154], ["O", 0.2227, 0.0025, 0.6847], ["Ga", 0.0942, 0.2358, 0.8722], ["O", 0.9985, 0.5252, 0.6354], ["O", 0.6788, 0.6825, 0.8032], ["La", 0.4935, 0.1974, 0.6678], ["O", 0.1887, 0.0289, 0.8978], ["O", 0.9817, 0.7858, 0.7215], ["O", 0.3921, 0.0167, 0.8628], ["O", 0.1415, 0.326, 0.9605], ["O", 0.9589, 0.7117, 0.782], ["O", 0.0147, 0.5078, 0.8543], ["O", 0.1382, 0.1951, 0.777], ["O", 0.3289, 0.7144, 0.8578], ["La", 0.266, 0.3138, 0.7231], ["O", 0.8299, 0.1388, 0.6327], ["Ga", 0.4723, 0.2893, 0.7702], ["O", 0.8022, 0.6478, 0.6349], ["Ga", 0.4951, 0.448, 0.8731], ["O", 0.0281, 0.1017, 0.7183], ["O", 0.0512, 0.3298, 0.7419], ["O", 0.826, 0.148, 0.9616], ["O", 0.6688, 0.6741, 0.6872], ["O", 0.931, 0.4899, 0.7497], ["Ga", 0.9289, 0.3477, 0.8321], ["Ga", 0.8676, 0.8031, 0.7981], ["Ga", 0.6731, 0.9938, 0.9477], ["O", 0.0973, 0.7634, 0.8655], ["O", 0.7633, 0.4486, 0.6921], ["O", 0.3635, 0.8769, 0.911], ["O", 0.9405, 0.7123, 0.9114], ["O", 1.0, 0.51, 0.9617], ["O", 0.1608, 0.8156, 0.9602], ["Ga", 0.3124, 0.485, 0.65], ["O", 0.9426, 0.2061, 0.8494], ["O", 0.2648, 0.8938, 0.7383], ["La", 0.2677, 0.3415, 0.8121], ["O", 0.7612, 0.0022, 0.6847], ["Ga", 0.1644, 0.9842, 0.6479], ["Ga", 0.244, 0.7402, 0.9377], ["Ga", 0.2785, 0.8339, 0.8756], ["O", 0.5057, 0.5181, 0.9592], ["O", 0.5608, 0.1207, 0.7066], ["O", 0.6673, 0.5884, 0.8813], ["O", 0.3439, 0.158, 0.7442]]}, "structure_after_r2scan": {"lattice_angstrom": [[9.567, 5.524, 0.0], [-9.567, 5.524, 0.0], [0.0, 0.0, 47.083]], "sites_fractional": [["Ga", 0.9988, 0.5003, 0.5956], ["Ga", 0.1676, 0.8323, 0.5933], ["Ga", 0.9997, 0.9986, 0.597], ["Ga", 0.1649, 0.3305, 0.5934], ["Ga", 0.3325, 0.6647, 0.5959], ["Ga", 0.3327, 0.1658, 0.5948], ["Ga", 0.4985, 0.5001, 0.5957], ["Ga", 0.6663, 0.8323, 0.5944], ["Ga", 0.5028, 0.0012, 0.5988], ["Ga", 0.6716, 0.3341, 0.5969], ["Ga", 0.8324, 0.6649, 0.5967], ["Ga", 0.8324, 0.1638, 0.5948], ["N", 0.1669, 0.6644, 0.5819], ["N", 0.3376, 0.9997, 0.5823], ["N", 0.1654, 0.1634, 0.5814], ["N", 0.3337, 0.5003, 0.5816], ["N", 0.498, 0.8332, 0.5831], ["N", 0.5025, 0.3345, 0.5835], ["N", 0.6651, 0.665, 0.582], ["N", 0.8348, 0.9969, 0.5817], ["N", 0.6657, 0.1657, 0.5824], ["N", 0.8338, 0.5002, 0.5821], ["N", 0.9991, 0.832, 0.5824], ["N", 0.9978, 0.3337, 0.5821], ["Ga", 0.1667, 0.6659, 0.5406], ["Ga", 0.3352, 0.0003, 0.541], ["Ga", 0.166, 0.1654, 0.5405], ["Ga", 0.3339, 0.5006, 0.5405], ["Ga", 0.4995, 0.834, 0.5413], ["Ga", 0.5009, 0.3338, 0.5414], ["Ga", 0.6667, 0.6664, 0.5408], ["Ga", 0.8342, 0.9996, 0.5407], ["Ga", 0.6659, 0.1663, 0.5412], ["Ga", 0.8331, 0.5001, 0.541], ["Ga", 0.999, 0.8333, 0.5411], ["Ga", 0.9992, 0.3335, 0.5407], ["N", 0.0, 0.5, 0.5272], ["N", 0.1667, 0.8333, 0.5272], ["N", 0.0, 0.0, 0.5272], ["N", 0.1667, 0.3333, 0.5272], ["N", 0.3333, 0.6667, 0.5272], ["N", 0.3333, 0.1667, 0.5272], ["N", 0.5, 0.5, 0.5272], ["N", 0.6667, 0.8333, 0.5272], ["N", 0.5, 0.0, 0.5272], ["N", 0.6667, 0.3333, 0.5272], ["N", 0.8333, 0.6667, 0.5272], ["N", 0.8333, 0.1667, 0.5272], ["Ga", 0.0, 0.5, 0.4856], ["Ga", 0.1667, 0.8333, 0.4856], ["Ga", 0.0, 0.0, 0.4856], ["Ga", 0.1667, 0.3333, 0.4856], ["Ga", 0.3333, 0.6667, 0.4856], ["Ga", 0.3333, 0.1667, 0.4856], ["Ga", 0.5, 0.5, 0.4856], ["Ga", 0.6667, 0.8333, 0.4856], ["Ga", 0.5, 0.0, 0.4856], ["Ga", 0.6667, 0.3333, 0.4856], ["Ga", 0.8333, 0.6667, 0.4856], ["Ga", 0.8333, 0.1667, 0.4856], ["N", 0.1667, 0.6667, 0.472], ["N", 0.3333, 1.0, 0.472], ["N", 0.1667, 0.1667, 0.472], ["N", 0.3333, 0.5, 0.472], ["N", 0.5, 0.8333, 0.472], ["N", 0.5, 0.3333, 0.472], ["N", 0.6667, 0.6667, 0.472], ["N", 0.8333, 1.0, 0.472], ["N", 0.6667, 0.1667, 0.472], ["N", 0.8333, 0.5, 0.472], ["N", 0.0, 0.8333, 0.472], ["N", 1.0, 0.3333, 0.472], ["Ga", 0.1667, 0.6667, 0.4304], ["Ga", 0.3333, 1.0, 0.4304], ["Ga", 0.1667, 0.1667, 0.4304], ["Ga", 0.3333, 0.5, 0.4304], ["Ga", 0.5, 0.8333, 0.4304], ["Ga", 0.5, 0.3333, 0.4304], ["Ga", 0.6667, 0.6667, 0.4304], ["Ga", 0.8333, 1.0, 0.4304], ["Ga", 0.6667, 0.1667, 0.4304], ["Ga", 0.8333, 0.5, 0.4304], ["Ga", 0.0, 0.8333, 0.4304], ["Ga", 1.0, 0.3333, 0.4304], ["N", 0.0, 0.5, 0.4168], ["N", 0.1667, 0.8333, 0.4168], ["N", 0.0, 0.0, 0.4168], ["N", 0.1667, 0.3333, 0.4168], ["N", 0.3333, 0.6667, 0.4168], ["N", 0.3333, 0.1667, 0.4168], ["N", 0.5, 0.5, 0.4168], ["N", 0.6667, 0.8333, 0.4168], ["N", 0.5, 0.0, 0.4168], ["N", 0.6667, 0.3333, 0.4168], ["N", 0.8333, 0.6667, 0.4168], ["N", 0.8333, 0.1667, 0.4168], ["Ga", 0.0, 0.5, 0.3753], ["Ga", 0.1667, 0.8333, 0.3753], ["Ga", 0.0, 0.0, 0.3753], ["Ga", 0.1667, 0.3333, 0.3753], ["Ga", 0.3333, 0.6667, 0.3753], ["Ga", 0.3333, 0.1667, 0.3753], ["Ga", 0.5, 0.5, 0.3753], ["Ga", 0.6667, 0.8333, 0.3753], ["Ga", 0.5, 0.0, 0.3753], ["Ga", 0.6667, 0.3333, 0.3753], ["Ga", 0.8333, 0.6667, 0.3753], ["Ga", 0.8333, 0.1667, 0.3753], ["N", 0.1667, 0.6667, 0.3617], ["N", 0.3333, 1.0, 0.3617], ["N", 0.1667, 0.1667, 0.3617], ["N", 0.3333, 0.5, 0.3617], ["N", 0.5, 0.8333, 0.3617], ["N", 0.5, 0.3333, 0.3617], ["N", 0.6667, 0.6667, 0.3617], ["N", 0.8333, 1.0, 0.3617], ["N", 0.6667, 0.1667, 0.3617], ["N", 0.8333, 0.5, 0.3617], ["N", 0.0, 0.8333, 0.3617], ["N", 1.0, 0.3333, 0.3617], ["H", 0.3333, 1.0, 0.34], ["H", 0.1667, 0.1667, 0.34], ["H", 0.3333, 0.5, 0.34], ["H", 0.5, 0.8333, 0.34], ["H", 0.6667, 0.6667, 0.34], ["H", 0.6667, 0.1667, 0.34], ["H", 0.8333, 0.5, 0.34], ["H", 0.0, 0.8333, 0.34], ["H", 1.0, 0.3333, 0.34], ["Ga", 0.9998, 0.504, 0.0003], ["Ga", 0.1674, 0.8334, 0.0004], ["Ga", 0.0019, 0.9984, 0.9978], ["Ga", 0.1631, 0.3366, 0.9993], ["Ga", 0.3308, 0.6678, 0.0012], ["Ga", 0.3353, 0.1683, 0.0015], ["Ga", 0.4997, 0.5019, 0.9989], ["Ga", 0.6656, 0.8304, 0.0009], ["Ga", 0.5027, 0.0019, 0.002], ["Ga", 0.6701, 0.339, 0.0001], ["Ga", 0.8325, 0.6675, 0.0012], ["Ga", 0.8357, 0.1697, 0.0007], ["N", 0.1675, 0.6692, 0.0144], ["N", 0.334, 0.9995, 0.0139], ["N", 0.1658, 0.1679, 0.0125], ["N", 0.3328, 0.5012, 0.0131], ["N", 0.5003, 0.8339, 0.0142], ["N", 0.5015, 0.3376, 0.0137], ["N", 0.6652, 0.6663, 0.0141], ["N", 0.8351, 0.999, 0.0125], ["N", 0.6688, 0.1708, 0.0142], ["N", 0.8333, 0.5024, 0.0143], ["N", 0.0021, 0.8348, 0.0137], ["N", 0.9987, 0.3359, 0.0142], ["Ga", 0.1666, 0.6669, 0.0554], ["Ga", 0.3331, 0.9995, 0.0554], ["Ga", 0.1659, 0.1668, 0.0545], ["Ga", 0.3334, 0.4997, 0.0548], ["Ga", 0.5, 0.8333, 0.0555], ["Ga", 0.5008, 0.3347, 0.055], ["Ga", 0.6662, 0.6662, 0.0553], ["Ga", 0.8341, 0.9998, 0.0546], ["Ga", 0.6674, 0.1679, 0.0553], ["Ga", 0.8333, 0.5, 0.0553], ["Ga", 0.0004, 0.8339, 0.055], ["Ga", 1.0, 0.3339, 0.0552], ["N", 0.0, 0.5, 0.0688], ["N", 0.1667, 0.8333, 0.0688], ["N", 0.0, 0.0, 0.0688], ["N", 0.1667, 0.3333, 0.0688], ["N", 0.3333, 0.6667, 0.0688], ["N", 0.3333, 0.1667, 0.0688], ["N", 0.5, 0.5, 0.0688], ["N", 0.6667, 0.8333, 0.0688], ["N", 0.5, 0.0, 0.0688], ["N", 0.6667, 0.3333, 0.0688], ["N", 0.8333, 0.6667, 0.0688], ["N", 0.8333, 0.1667, 0.0688], ["Ga", 0.0, 0.5, 0.1103], ["Ga", 0.1667, 0.8333, 0.1103], ["Ga", 0.0, 0.0, 0.1103], ["Ga", 0.1667, 0.3333, 0.1103], ["Ga", 0.3333, 0.6667, 0.1103], ["Ga", 0.3333, 0.1667, 0.1103], ["Ga", 0.5, 0.5, 0.1103], ["Ga", 0.6667, 0.8333, 0.1103], ["Ga", 0.5, 0.0, 0.1103], ["Ga", 0.6667, 0.3333, 0.1103], ["Ga", 0.8333, 0.6667, 0.1103], ["Ga", 0.8333, 0.1667, 0.1103], ["N", 0.1667, 0.6667, 0.1239], ["N", 0.3333, 1.0, 0.1239], ["N", 0.1667, 0.1667, 0.1239], ["N", 0.3333, 0.5, 0.1239], ["N", 0.5, 0.8333, 0.1239], ["N", 0.5, 0.3333, 0.1239], ["N", 0.6667, 0.6667, 0.1239], ["N", 0.8333, 1.0, 0.1239], ["N", 0.6667, 0.1667, 0.1239], ["N", 0.8333, 0.5, 0.1239], ["N", 0.0, 0.8333, 0.1239], ["N", 1.0, 0.3333, 0.1239], ["Ga", 0.1667, 0.6667, 0.1655], ["Ga", 0.3333, 1.0, 0.1655], ["Ga", 0.1667, 0.1667, 0.1655], ["Ga", 0.3333, 0.5, 0.1655], ["Ga", 0.5, 0.8333, 0.1655], ["Ga", 0.5, 0.3333, 0.1655], ["Ga", 0.6667, 0.6667, 0.1655], ["Ga", 0.8333, 1.0, 0.1655], ["Ga", 0.6667, 0.1667, 0.1655], ["Ga", 0.8333, 0.5, 0.1655], ["Ga", 0.0, 0.8333, 0.1655], ["Ga", 1.0, 0.3333, 0.1655], ["N", 0.0, 0.5, 0.1791], ["N", 0.1667, 0.8333, 0.1791], ["N", 0.0, 0.0, 0.1791], ["N", 0.1667, 0.3333, 0.1791], ["N", 0.3333, 0.6667, 0.1791], ["N", 0.3333, 0.1667, 0.1791], ["N", 0.5, 0.5, 0.1791], ["N", 0.6667, 0.8333, 0.1791], ["N", 0.5, 0.0, 0.1791], ["N", 0.6667, 0.3333, 0.1791], ["N", 0.8333, 0.6667, 0.1791], ["N", 0.8333, 0.1667, 0.1791], ["Ga", 0.0, 0.5, 0.2206], ["Ga", 0.1667, 0.8333, 0.2206], ["Ga", 0.0, 0.0, 0.2206], ["Ga", 0.1667, 0.3333, 0.2206], ["Ga", 0.3333, 0.6667, 0.2206], ["Ga", 0.3333, 0.1667, 0.2206], ["Ga", 0.5, 0.5, 0.2206], ["Ga", 0.6667, 0.8333, 0.2206], ["Ga", 0.5, 0.0, 0.2206], ["Ga", 0.6667, 0.3333, 0.2206], ["Ga", 0.8333, 0.6667, 0.2206], ["Ga", 0.8333, 0.1667, 0.2206], ["N", 0.1667, 0.6667, 0.2342], ["N", 0.3333, 1.0, 0.2342], ["N", 0.1667, 0.1667, 0.2342], ["N", 0.3333, 0.5, 0.2342], ["N", 0.5, 0.8333, 0.2342], ["N", 0.5, 0.3333, 0.2342], ["N", 0.6667, 0.6667, 0.2342], ["N", 0.8333, 1.0, 0.2342], ["N", 0.6667, 0.1667, 0.2342], ["N", 0.8333, 0.5, 0.2342], ["N", 0.0, 0.8333, 0.2342], ["N", 1.0, 0.3333, 0.2342], ["H", 0.3333, 1.0, 0.2559], ["H", 0.1667, 0.1667, 0.2559], ["H", 0.3333, 0.5, 0.2559], ["H", 0.5, 0.8333, 0.2559], ["H", 0.6667, 0.6667, 0.2559], ["H", 0.6667, 0.1667, 0.2559], ["H", 0.8333, 0.5, 0.2559], ["H", 0.0, 0.8333, 0.2559], ["H", 1.0, 0.3333, 0.2559], ["O", 0.1735, 0.831, 0.6329], ["Ga", 0.6786, 0.9915, 0.6512], ["La", 0.2033, 0.201, 0.9332], ["O", 0.4806, 0.3656, 0.7008], ["O", 0.7504, 0.3199, 0.8278], ["La", 0.1163, 0.6793, 0.8181], ["Ga", 0.6539, 0.5142, 0.7035], ["O", 0.6797, 0.1339, 0.8684], ["O", 0.1999, 0.1919, 0.8539], ["O", 0.0227, 0.9838, 0.9586], ["Ga", 0.8109, 0.0758, 0.8788], ["Ga", 0.5119, 0.1742, 0.949], ["La", 0.8148, 0.8744, 0.7169], ["O", 0.4556, 0.4451, 0.7712], ["O", 0.5077, 0.9533, 0.7603], ["Ga", 0.4667, 0.0761, 0.7385], ["Ga", 0.1657, 0.6762, 0.6511], ["O", 0.5293, 0.0098, 0.6384], ["Ga", 0.3135, 0.5718, 0.8827], ["O", 0.6165, 0.9257, 0.811], ["Ga", 0.4799, 0.6659, 0.9442], ["O", 0.9016, 0.318, 0.6795], ["O", 0.4652, 0.6569, 0.9063], ["O", 0.1618, 0.6955, 0.6884], ["O", 0.5247, 0.1731, 0.9106], ["O", 0.3263, 0.1455, 0.6335], ["O", 0.2459, 0.4113, 0.6848], ["O", 0.916, 0.9298, 0.768], ["O", 0.7213, 0.5851, 0.7417], ["O", 0.0229, 0.8952, 0.8224], ["Ga", 0.9866, 0.6048, 0.8872], ["O", 0.5261, 0.0211, 0.9622], ["O", 0.0215, 0.0033, 0.6365], ["O", 0.6734, 0.9944, 0.9101], ["O", 0.978, 0.1323, 0.9008], ["O", 0.6016, 0.2269, 0.7658], ["O", 0.8138, 0.4325, 0.8965], ["Ga", 0.5336, 0.0239, 0.8956], ["O", 0.1357, 0.6169, 0.9091], ["Ga", 0.9951, 0.8135, 0.9452], ["Ga", 0.913, 0.6399, 0.7461], ["O", 0.3774, 0.1941, 0.8034], ["O", 0.0604, 0.4247, 0.8037], ["O", 0.526, 0.2908, 0.8584], ["Ga", 0.8465, 0.4245, 0.6589], ["O", 0.6607, 0.3413, 0.9606], ["La", 0.1666, 0.9911, 0.7749], ["O", 0.3928, 0.5021, 0.852], ["O", 0.2959, 0.8895, 0.7986], ["O", 0.4101, 0.3342, 0.903], ["Ga", 0.6654, 0.6731, 0.6488], ["Ga", 0.1622, 0.8421, 0.7049], ["O", 0.241, 0.6307, 0.7731], ["Ga", 0.3292, 0.812, 0.7652], ["La", 0.69, 0.5303, 0.9257], ["Ga", 0.6135, 0.6197, 0.7682], ["O", 0.6163, 0.7719, 0.7528], ["O", 0.334, 0.6797, 0.9612], ["Ga", 0.6567, 0.9322, 0.7729], ["O", 0.1761, 0.4043, 0.8962], ["Ga", 0.985, 0.1362, 0.7548], ["O", 0.6585, 0.8262, 0.6341], ["O", 0.8326, 0.6793, 0.9625], ["Ga", 0.379, 0.1606, 0.8841], ["La", 0.0076, 0.1918, 0.6674], ["O", 0.172, 0.3338, 0.6316], ["Ga", 0.0762, 0.4695, 0.7649], ["La", 0.0145, 0.9284, 0.8703], ["La", 0.8018, 0.2727, 0.7233], ["La", 0.5963, 0.7504, 0.8447], ["Ga", 0.7063, 0.3198, 0.8663], ["O", 0.3538, 0.1657, 0.9627], ["O", 0.4891, 0.5227, 0.6358], ["O", 0.6385, 0.8271, 0.961], ["La", 0.9848, 0.3662, 0.9317], ["O", 0.792, 0.9159, 0.8636], ["O", 0.688, 0.3334, 0.6361], ["O", 0.7985, 0.0861, 0.7549], ["O", 0.3018, 0.6396, 0.6359], ["La", 0.5295, 0.092, 0.816], ["O", 0.2304, 0.0056, 0.6845], ["Ga", 0.0992, 0.2541, 0.8729], ["O", 0.001, 0.5278, 0.6354], ["O", 0.6939, 0.6827, 0.804], ["La", 0.4986, 0.2005, 0.6683], ["O", 0.209, 0.0392, 0.9004], ["O", 0.9904, 0.7888, 0.7216], ["O", 0.4028, 0.0069, 0.8643], ["O", 0.1427, 0.3344, 0.9608], ["O", 0.9726, 0.7128, 0.7821], ["O", 0.0015, 0.5107, 0.8543], ["O", 0.1433, 0.1937, 0.7766], ["O", 0.3322, 0.7107, 0.8575], ["La", 0.2734, 0.3178, 0.724], ["O", 0.8324, 0.1369, 0.6327], ["Ga", 0.4791, 0.289, 0.7713], ["O", 0.8043, 0.6506, 0.6348], ["Ga", 0.4992, 0.4407, 0.8714], ["O", 0.0342, 0.1032, 0.7178], ["O", 0.0559, 0.3289, 0.7425], ["O", 0.8289, 0.1591, 0.9613], ["O", 0.6732, 0.6743, 0.6875], ["O", 0.9372, 0.491, 0.7484], ["Ga", 0.928, 0.3521, 0.8316], ["Ga", 0.8804, 0.805, 0.7975], ["Ga", 0.678, 0.0011, 0.9484], ["O", 0.1053, 0.7709, 0.8647], ["O", 0.7663, 0.4475, 0.692], ["O", 0.3668, 0.8684, 0.9122], ["O", 0.9392, 0.7296, 0.9097], ["O", 0.0071, 0.5191, 0.9622], ["O", 0.1581, 0.821, 0.9601], ["Ga", 0.3136, 0.4838, 0.6503], ["O", 0.9473, 0.2175, 0.8504], ["O", 0.2755, 0.8968, 0.7377], ["La", 0.2678, 0.3289, 0.8131], ["O", 0.766, 0.0016, 0.6848], ["Ga", 0.171, 0.9868, 0.6479], ["Ga", 0.2358, 0.7381, 0.9383], ["Ga", 0.2806, 0.8246, 0.8771], ["O", 0.5071, 0.5276, 0.9596], ["O", 0.5679, 0.1231, 0.7065], ["O", 0.6668, 0.5935, 0.8772], ["O", 0.354, 0.1619, 0.7444]]}, "definitions": "The barrier for holes is the channel's valence edge less the insulator's, and that for electrons is the insulator's conduction edge less the channel's. By our own rule, the glass's valence edge passes over one filled level for every 20 anions, which in oxides usually puts it 0.2 to 0.7 eV under the highest, and with nitrogen can put it further. Its conduction edge passes over up to as many empty levels that are spread over fewer than ten atoms.", "run_times": ["r²SCAN and HSE06 on the channel's crystal (4 atoms): 11 s on 16 vCPUs (Intel Xeon).", "melt, quench and vibrations of the glass with PET-MAD, 6 runs (110 atoms): 2,266 to 2,457 s each on 4 vCPUs (AMD EPYC).", "r²SCAN relaxation of the glass in the DFT code, 6 runs (110 atoms): 172 to 294 s each on 16 vCPUs (AMD EPYC, Intel Xeon).", "levels of the glass in the DFT code, once with HSE06 and twice with dielectric-dependent PBE0, 6 runs (110 atoms): 344 to 837 s each on 16 vCPUs (AMD EPYC, Intel Xeon).", "melt and quench of the insulator on the channel with PET-MAD, 10 runs (292 atoms): 1,285 to 3,091 s each on 16 vCPUs (AMD EPYC).", "r²SCAN relaxation of the stack in the DFT code, 10 runs (382 atoms): 382 to 869 s each on 16 vCPUs (Intel Xeon)."]}